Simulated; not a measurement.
{"formula": "Tb3Cu4Ge4", "space_group": "Immm", "property": "orbital make-up of the electronic states", "method": {"name": "r²SCAN, with Löwdin's projections of the states", "program": "our DFT code", "known_error": "In our tests on 61 crystals, our DFT code and VASP agreed within 0.05 eV on a centre and 1 point on a share nine times in ten, but another choice of orbitals often changes a share by 10 to 60% of itself, and typically moves a centre by 0.1 eV, or by 0.3 for an early metal's d and 0.7 for a metal's p."}, "notes": ["Our DFT code projects the states on free atoms' orbitals, made orthogonal by Löwdin's method, and our own script averages over energy, so counts and shares are approximate.", "A shell's centre is the mean energy of the middle 80% of its filled states, over all its element's atoms, and its marks are the means around their 10% and 90% points. Its count includes its share of the bonds, so a formally empty shell has one too.", "Energies are from the Fermi level, and states are counted down to −12 eV, or −17 for Tb 5d, Ge 4s and Ge 4p. A shell may have gaps between its marks, so its centre is a mean and needn't be a level. Weight in a distant band can pull a mark far out, and the centre too.", "Densities of states are of both spins, and are converged to about 5%, except beside narrow peaks and in dips. Those at the Fermi level are averaged over about 0.1 eV, so beside a steep edge they take in its tail.", "The rest of the states lies in shells that aren't named, such as most elements' outer s, or in no orbital, as between the atoms. Most metals' empty p shells aren't projected on, so their neighbours' counts and shares take in part of that weight.", "The d shell of Tb is wide enough to take in part of the neighbours' states, so its weight in the filled states and at the Fermi level can be too high.", "The remaining notes are on the crystal's structure and ground state.", "Tb is calculated as trivalent, with its 4f electrons held in the core, so their moment and levels are left out. Its PAW file is pslibrary's, regenerated with an added f projector that was set by agreement with VASP."], "structure": {"cell": {"a": 4.191, "b": 6.619, "c": 13.901}, "sites": [["Tb", "2a", 0, 0, 0], ["Tb", "4j", 0.5, 0, 0.3689], ["Cu", "8l", 0, 0.3117, 0.3317], ["Ge", "4h", 0, 0.1905, 0.5], ["Ge", "4i", 0, 0, 0.2166]], "relaxed_in": "r²SCAN", "starting_structure": "a measured one from the Crystallography Open Database"}, "values": {"filled_shells": {"Tb 5d": {"electrons_per_atom": 2.3, "centre_eV": -2.73, "lower_mark_eV": -7.9, "upper_mark_eV": -0.5}, "Cu 3d": {"electrons_per_atom": 9.7, "centre_eV": -3.27, "lower_mark_eV": -4.2, "upper_mark_eV": -2.2}, "Ge 4s": {"electrons_per_atom": 1.4, "centre_eV": -8.94, "lower_mark_eV": -10.4, "upper_mark_eV": -4.4}, "Ge 4p": {"electrons_per_atom": 3.2, "centre_eV": -2.88, "lower_mark_eV": -5.5, "upper_mark_eV": -0.8}}, "states_at_the_fermi_level_per_eV_per_atom": 0.19, "mean_states_per_eV_per_atom_in_ranges_from_the_fermi_level": {"−1.5 to 0 eV": 0.52, "−0.3 to 0 eV": 0.26, "0 to 0.3 eV": 0.15, "0 to 1.5 eV": 0.23}, "shares_at_the_fermi_level_percent": {"Tb 5d": 44, "Ge 4p": 32, "Cu 3d": 16, "Ge 4s": 2, "the rest": 6}, "states_at_the_fermi_level_per_eV_per_atom_of_its_element": {"Tb 5d": 0.31, "Cu 3d": 0.083, "Ge 4s": 0.011, "Ge 4p": 0.17}}, "ground_state": {"method": "r²SCAN", "program": "our DFT code", "energy_above_hull_meV_per_atom": 0, "magnetic_order_without_4f_moments": "none"}, "notes_on_the_results": {"notes": ["Within 1.5 eV of the Fermi level the density of states, per eV and atom and averaged over about 0.1 eV, is highest (0.80) at −1.20 eV. Within 1.5 eV of the Fermi level it is lowest (0.14) at +0.25 eV."]}, "run_times": {"this_property": ["Our DFT code, r²SCAN single point with density of states (11 atoms, 9×9×9 k-mesh, 16×16×16 k-mesh for the density of states): 85 s on 16 vCPUs (AMD EPYC)."]}}